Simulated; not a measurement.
{"formula": "Tl2SnSeS", "space_group": "P2_1/m", "property": "spin–orbit splittings at the band edges", "method": {"name": "r²SCAN with spin–orbit coupling", "program": "dft", "known_error": "In our tests on 11 semiconductors with no atom heavier than tellurium, r²SCAN's split-off energies were typically 5% under the measured ones (in Carrier and Wei, arXiv:cond-mat/0403409), while its gaps are usually too narrow, and its spin splittings have had only one test against measurement (Sakano et al., arXiv:1205.3005)."}, "notes": ["The bands, and so the gap, were made self-consistent with spin–orbit coupling, with no atom moved.", "The crystal has an inversion, which with time reversal keeps every level twofold, so no band's spins are split.", "Coordinates of k are in the reciprocal axes of the conventional cell.", "The remaining notes are on the crystal's structure and ground state.", "Without spin–orbit coupling, a narrow gap in r²SCAN+rVV10 of a compound of Sb, Te, Hg or Tl can be too wide as well as too narrow."], "values": {"r²SCAN_gap_without_the_coupling_eV": 0.6, "r²SCAN_gap_with_the_coupling_eV": 0.51, "valence_top_at": "Γ", "conduction_bottom_at": "near k = (0.06, 0.45, 0.04)", "valence_spin_splitting_meV": 0, "valence_spin_splitting_coefficient_α_eV_Å": 0, "conduction_spin_splitting_meV": 0, "conduction_spin_splitting_coefficient_α_eV_Å": 0}, "structure": {"cell": {"a": 8.767, "b": 4.162, "c": 8.914, "beta": 111.43}, "sites": [["Tl", "2e", 0.1083, 0.25, 0.3282], ["Tl", "2e", 0.2389, 0.25, 0.8519], ["Sn", "2e", 0.4934, 0.25, 0.3582], ["Se", "2e", 0.5874, 0.25, 0.8554], ["S", "2e", 0.796, 0.25, 0.426]], "relaxed_in": "r²SCAN+rVV10", "starting_structure": "a calculated one from the Alexandria database"}, "ground_state": {"method": "r²SCAN+rVV10", "program": "dft", "energy_above_hull_meV_per_atom": 14, "magnetic_order": "none"}, "notes_on_the_results": {"notes": ["Without the coupling, neither edge is a threefold level that lies clear of the other bands, so no split-off energy is given."]}, "run_times": {"this_property": ["r²SCAN single point, 2 runs (10 atoms): 8 s (32 k-points) and 19 s (144 k-points) on 4 vCPUs (Intel Xeon).", "r²SCAN single point with band energies (10 atoms, 80 k-points, bands at 144 k-points): 30 s on 16 vCPUs (Intel Xeon).", "r²SCAN single point with band energies, 2 runs (10 atoms, 80 k-points): 15 s (bands at 25 k-points) and 17 s (bands at 17 k-points) on 4 vCPUs (Intel Xeon).", "r²SCAN+SOC single point with band energies (10 atoms, 63 k-points, with a search for the band edges over many further k-points): 9 s on 16 vCPUs (AMD EPYC).", "Together these used 14 vCPU-minutes."]}}